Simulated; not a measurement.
{"title": "A matched pair for the selective deposition of Ru: Ru(EtCp)₂, with aniline as the inhibitor, on Ru(0001) and on chlorinated Si₃N₄", "precursor": "Ru(EtCp)₂ [bis(ethylcyclopentadienyl)ruthenium]", "inhibitor": "aniline", "co-reactant": "H₂ [hydrogen]", "series": ["Selective deposition: Ru(EtCp)₂ [bis(ethylcyclopentadienyl)ruthenium], after aniline, on two surfaces. The first is bare Ru(0001), and the second is each member in turn"], "method": "Plane-wave PAW DFT, on periodic slabs. Learned potentials quenched any glass and proposed the poses and paths, and r²SCAN+rVV10 refined the lowest, so it gives the structures, bond lengths and charges. The other functionals' energies are single points on those structures, with hybrids only where the slab has a gap. A lower pose or path may exist, and only a few sorts of first reaction were searched. On a layer those were up to three sorts at what is left of the surface, and one attack on the inhibitor.", "known_errors": "Such calculations failed our test of whether they predict a measured selectivity. A kinetic rule, which we fixed beforehand, turned their energies into a call of growth on one surface, on the other, or with no selectivity. It was right for 22 of 50 published cases (44%), where always saying “no selectivity” is right for 25. Of the 25 selective cases it got 6 and had 3 backwards, and it called 9 of the other 25 selective. Where all the functionals agreed it was right for 19 of 38. On 24 further cases it got 11, as does that same guess. This tests the slabs, the energies and that rule together, and says nothing of any one energy's accuracy. The simpler comparisons of rates that are given here weren't tested themselves, and neither they nor the methods' agreement should be read as a forecast of whether or where a film grows. Each surface is one small, ideal patch, which is taken to stay as it is. A rate is that of the most reactive site that was found, however scarce, so a face with few such sites can seem as reactive as one with many. Steps, grain boundaries, dirt, later reactions, the precursor's decomposition in the gas and the growth of nuclei are left out, so a ratio of first steps' rates isn't a film's selectivity. This method's transition states missed our check against measurements: r²SCAN+rVV10 put 18 of 19, mostly of small molecules on silicon and metals, lower against the gas than experiments do, and was off by 0.38 eV on average (76% of their mean size, or 3.7 decades in a rate at 250 °C), and rev-vdW-DF2 by 0.30 eV (59%). A second check judged r²SCAN+rVV10's mean errors by pass marks that we fixed beforehand. Its measurements are mostly of small molecules, and its desorptions mostly of weakly bound ones, near 200 K. The 55 free-energy barriers to desorption from metals were 22% off, mostly too high, which passes, but is no better than guessing one value for all (rev-vdW-DF2 was 30% off, mostly too low, and misses). Without Au and Ag r²SCAN+rVV10's error is 32%, which would miss. The 31 on bare oxides and graphite were 18% off, which passes (rev-vdW-DF2 was 29% off, and misses). The 20 prefactors of desorption were 1.5 decades off, mostly too high, which only just passes, but is no better than guessing one value for all. The 16 free-energy barriers to a first reaction on metals were 26% off, mostly too low, which misses (rev-vdW-DF2 was 26% off, mostly too low, and misses). The 14 free-energy barriers to a layer's decomposition on metals were 51% off, mostly too high, which misses, and is no better than guessing one value for all (rev-vdW-DF2 was 50% off, and misses). The worst was four times too high, in a perfect layer that left its fragments no free site, and 3 more layers gave no value. The 10 chances that a precursor reacts at a collision were 4.2 decades off, too high in 8, which misses, and is no better than guessing one value for all (rev-vdW-DF2 was 4.0 decades off, too high in 8, and misses). About half of those references are our estimates from the dose that saturates a face, whereas the calculation is for its best site. The 12 chances that H₂ or CH₄ reacts at a collision with a metal were 1.6 decades off, too high in 12, which passes (rev-vdW-DF2 was 1.0 decades off, too high in 10, and passes). The 43 full layers' densities were 27% off, which misses. On metals the outcome was right for 42 of 43 molecules that react on heating, and 18 of 27 that leave whole, which misses. Another 5 of its slowest cases hadn't ended. No rate was checked for a precursor of Mo, Ru or Hf, on a native oxide, or for any precursor on a layer.", "definitions": "Energies are electronic ones, in eV, with no zero-point term. A binding energy, a top and a reaction energy count from the surface and the molecule apart, and are negative where they lie lower. A reaction's top is its highest saddle, or what stands in for one, and its products may lie higher still. Its barrier is that top above the whole molecule's bound state, as it's given. No barrier was searched between that state and the gas or a path's start, so the desorption barrier is taken as the binding's size. A reaction's values are those of the site where its path was followed, and its product may lie lower at another. A table of the fastest reaction's rates takes each method's own fastest at each temperature. But on a layer each reaction's way in from the gas was followed too, and gives the top where it's the harder step. A layer's loss counts from the intact layer, with any co-reactant apart. It's that of one of the better-held molecules, so a weaker one may go sooner, and the last ones later. A method that has no value for it is given r²SCAN+rVV10's in the fates. Those and the uptakes are a freshly dosed layer's, before any co-reactant. A star marks what is bound to the surface, and ·H a molecule or ligand that has taken up a hydrogen.", "rates": {"about": "Rates are by transition-state theory, from each named method's energies on r²SCAN+rVV10's structures, with a value for each temperature. The spread is the range of the methods' logarithms. rev-vdW-DF2 and optB88-vdW are close kin, so their agreement shows little. Gases are ideal, with their translation, rigid rotation, symmetry number and spin. Calculated vibrations are r²SCAN+rVV10's harmonic ones, of the whole molecule and of the surface's light atoms that it engages. A small imaginary one counts as real, and any under 50 cm⁻¹ is raised to that. Estimated vibrations come from a rule of ours, which turns a gas's rigid motions into soft vibrations and is fitted to calculated ones, so their prefactors are only typical ones. On 919 calculated states, most of them outside that fit, it misses the free energy's thermal part by 12% on average (about 13-fold in a rate at 280 °C), and by far more with bulky ligands, so it's shifted to match a like calculated state where there is one. For a bulky precursor that is bonded or reacting on an insulator's layer, that shift instead comes from fits of ours to how tightly its structure is held, made on about 4,000 calculated states. With each face left out in turn, they miss those states' thermal part by 5% on average (about threefold in a rate at 250 °C). They're less sure in the most crowded states, and at a top that is no saddle. On a conductor's layer the same fits are used, and are less sure, since they were made on insulators. They're corrected there by half of their mean miss on the clean face, for that precursor or else for others. Every site is taken to cover 0.2 nm², to match the calculated one, to ignore its neighbours and to trap each molecule that strikes it while it's empty. Desorption follows from that by detailed balance. “At once” marks a constant over kT/h, about 10¹³ s⁻¹, where this theory fails and no spread is given. A reaction's rate is how fast an unreacted site is converted for good, if that were its only reaction. A product can fall back until its by-product leaves, or until a further step uses it up, which is assumed to take a second. Only the time that a site spends unreacted is counted, so a rate can exceed that step's. A layer's group that leaves as a molecule counts as lost only once it's in the gas. An H atom that splits off an arriving molecule on a metal is assumed not to return. The rate includes the wait for a molecule, so it can't exceed the collisions, and methods that all reach that limit may still differ on the barrier. Tunnelling, other conformers and a weakly bound molecule's free gliding are left out, so the spread isn't the whole error. These are single steps on an ideal face, and not rates of growth.", "celsius": [150, 250, 350], "pressures_Pa": {"precursor": 10, "inhibitor": 100, "co-reactant": 100}}, "surfaces": {"Ru(0001)": {"is": "bare Ru(0001)", "work_function_eV": {"r²SCAN+rVV10": 5.15}}, "chlorinated Si₃N₄": {"is": "β-Si₃N₄(0001) with 6.0 Cl and 6.0 NH per nm²", "note": "The crystal's own narrow channels run straight through the slab, to its held back. Its lowest empty level lies at its back.", "slab's_band_edges_from_the_vacuum_eV": {"r²SCAN+rVV10": {"highest_filled": -6.46, "lowest_empty": -1.82}, "HSE06-D3(BJ)": {"highest_filled": -7.08, "lowest_empty": -2.04}}}}, "precursor_on_the_clean_surfaces": {"Ru(0001)": {"cell": "1.01 nm², 64 atoms before the gas, 3×3 k-points and 510 eV", "doubts": ["Some of these results are doubtful; see the notes after them."], "whole_molecule": {"held_by": "3 bonds between its Ru and the face's Ru and 5 bonds between its C and the face's Ru", "shortest_distances_Å": {"its Ru to the face's Ru": 2.56, "its C to the face's Ru": 2.14}, "its_most_stretched_bond": "Ru–C, by 114%", "bader_charge_of_the_bound_molecule_e": -0.38, "binding_energy_eV": {"r²SCAN+rVV10": -3.15, "rev-vdW-DF2": -2.7, "optB88-vdW": -2.62, "spread": "0.53 eV (17%)"}, "vibrations": "calculated", "desorption": {"log10_prefactor_per_second_at_250_C": 18.1, "log10_rate_constant_per_second": {"r²SCAN+rVV10": [-20.3, -13.0, -8.0], "rev-vdW-DF2": [-15.0, -8.6, -4.3], "optB88-vdW": [-14.0, -7.9, -3.7], "spread": [6.3, 5.1, 4.3]}}}, "fastest_reaction_by_r²SCAN+rVV10_at_250_C": {"equation": "Ru(EtCp)₂ → C₁₄H₁₇Ru* + H*, by C–H scission", "doubts": ["Its top is the highest structure on the lowest way through all that DFT's search calculated, and may be no true saddle.", "Some of these results are doubtful; see the notes after them."], "sort": "scission of one of its C–H bonds", "lengths_at_its_top_Å": {"C–H, parting": 1.44}, "bader_charge_of_the_gas's_atoms_at_its_end_e": -0.59, "barrier_eV": {"r²SCAN+rVV10": 0.21, "rev-vdW-DF2": 0.18, "optB88-vdW": 0.22, "spread": "0.04 eV (19%)"}, "reaction_energy_eV": {"r²SCAN+rVV10": -3.94, "rev-vdW-DF2": -3.44, "optB88-vdW": -3.31, "spread": "0.63 eV (16%)"}, "vibrations": "calculated", "log10_prefactor_per_second_at_250_C": 13.0, "notes_on_the_results": {"doubts": ["An approximate top stands in for its transition state, so its rate is rough.", "On its path the molecule comes near its periodic image, so the values include that contact."]}}, "log10_rate_of_the_fastest_reaction_per_site_per_second": {"r²SCAN+rVV10": [4.2, 4.1, 4.1], "rev-vdW-DF2": [4.2, 4.1, 4.1], "optB88-vdW": [4.2, 4.1, 4.1], "spread": [0.0, 0.0, 0.0]}, "other_reactions": [{"equation": "Ru(EtCp)₂ → Ru(EtCp)* + EtCp*", "no_result": "DFT followed it, but its top, its product or its rate was unsound, so its values are left out. As calculated it wasn't clearly faster than those that are given, though it might be."}], "notes_on_the_results": {"doubts": ["The bound molecule comes within 2.3 Å of its periodic image, so its energy includes that contact.", "The bound molecule has a bond far longer than in the gas (Ru–C, by 114%), so it's only loosely called whole. Its binding, and the barriers that count from it, are those of a molecule that has already opened or partly come apart."]}}, "chlorinated Si₃N₄": {"cell": "1.50 nm², 141 atoms before the gas, 1×1 k-points and 510 eV", "whole_molecule": {"held_by": "no bond or hydrogen bond, going by distances", "shortest_distances_Å": {"its H to the face's Cl": 2.8}, "bader_charge_of_the_bound_molecule_e": 0.0, "binding_energy_eV": {"r²SCAN+rVV10": -0.57, "rev-vdW-DF2": -0.53, "optB88-vdW": -0.78, "HSE06-D3(BJ)": -0.68, "ωB97M-V": -0.67, "spread": "0.25 eV (44%)"}, "vibrations": "calculated", "desorption": {"log10_prefactor_per_second_at_250_C": 17.1, "log10_rate_constant_per_second": {"r²SCAN+rVV10": [11.7, 12.7, "at once"], "rev-vdW-DF2": [12.1, "at once", "at once"], "optB88-vdW": [9.2, 10.7, 11.7], "HSE06-D3(BJ)": [10.3, 11.6, 12.5], "ωB97M-V": [10.5, 11.7, 12.6], "spread": [2.9, null, null]}}}, "reactions": [{"equation": "N–H* + Ru(EtCp)₂ → N–Ru(EtCp)* + EtCpH", "notes_on_the_results": {"doubts": ["No path was found."]}}]}}, "inhibitor_on_the_clean_surfaces": {"Ru(0001)": {"cell": "1.01 nm², 64 atoms before the gas, 3×3 k-points and 510 eV", "whole_molecule": {"held_by": "3 bonds between its C and the face's Ru and 1 bond between its N and the face's Ru", "shortest_distances_Å": {"its C to the face's Ru": 2.15, "its N to the face's Ru": 2.21}, "its_most_stretched_bond": "C–C, by 4%", "bader_charge_of_the_bound_molecule_e": -0.29, "binding_energy_eV": {"r²SCAN+rVV10": -3.48, "rev-vdW-DF2": -3.03, "optB88-vdW": -2.75, "spread": "0.73 eV (21%)"}, "vibrations": "calculated", "desorption": {"log10_prefactor_per_second_at_250_C": 19.0, "log10_rate_constant_per_second": {"r²SCAN+rVV10": [-22.2, -14.3, -8.9], "rev-vdW-DF2": [-16.8, -10.0, -5.3], "optB88-vdW": [-13.5, -7.2, -3.0], "spread": [8.7, 7.1, 5.9]}}}, "fastest_reaction_by_r²SCAN+rVV10_at_250_C": {"equation": "aniline → NHPh* + H*, by N–H scission", "doubts": ["Some of these results are doubtful; see the notes after them."], "sort": "scission of its N–H bond", "lengths_at_its_top_Å": {"N–H, parting": 1.45}, "bader_charge_of_the_gas's_atoms_at_its_end_e": -1.01, "barrier_eV": {"r²SCAN+rVV10": 0.95, "rev-vdW-DF2": 0.91, "optB88-vdW": 0.94, "spread": "0.04 eV (4%)"}, "top_eV": {"r²SCAN+rVV10": -2.53, "rev-vdW-DF2": -2.12, "optB88-vdW": -1.8, "spread": "0.73 eV (29%)"}, "reaction_energy_eV": {"r²SCAN+rVV10": -3.47, "rev-vdW-DF2": -3.03, "optB88-vdW": -2.73, "spread": "0.74 eV (21%)"}, "vibrations": "calculated and estimated", "log10_prefactor_per_second_at_250_C": 13.3, "notes_on_the_results": {"doubts": ["By r²SCAN+rVV10 at 250 °C its H could return within a second, so its rate holds only if that H is carried off.", "Its reaction energy is that of a lower form of the product, to which no way was calculated."]}}, "log10_rate_of_the_fastest_reaction_per_site_per_second": {"r²SCAN+rVV10": [4.1, 5.3, 5.3], "rev-vdW-DF2": [4.6, 5.3, 5.3], "optB88-vdW": [4.2, 5.3, 5.3], "spread": [0.5, 0.0, 0.0]}, "other_reactions": [{"equation": "aniline → C₆H₆N* + H*, by C–H scission", "r²SCAN+rVV10": {"top_eV": -2.55, "reaction_energy_eV": -3.14}}]}, "chlorinated Si₃N₄": {"cell": "1.50 nm², 141 atoms before the gas, 1×1 k-points and 510 eV", "whole_molecule": {"held_by": "no bond or hydrogen bond, going by distances", "shortest_distances_Å": {"its N to the face's Cl": 3.28}, "bader_charge_of_the_bound_molecule_e": 0.02, "binding_energy_eV": {"r²SCAN+rVV10": -0.41, "rev-vdW-DF2": -0.36, "optB88-vdW": -0.51, "HSE06-D3(BJ)": -0.46, "ωB97M-V": -0.46, "spread": "0.15 eV (37%)"}, "vibrations": "calculated", "desorption": {"log10_rate_constant_per_second": {"r²SCAN+rVV10": [12.8, "at once", "at once"], "rev-vdW-DF2": ["at once", "at once", "at once"], "optB88-vdW": [11.6, 12.6, "at once"], "HSE06-D3(BJ)": [12.2, 13.0, "at once"], "ωB97M-V": [12.2, 13.0, "at once"]}}}, "fastest_reaction_by_r²SCAN+rVV10_at_250_C": {"equation": "Cl* + aniline → NHPh* + HCl", "sort": "condensation of its N–H with the face's Cl", "lengths_at_its_top_Å": {"Cl–Si, parting": 2.61, "H–N, parting": 1.02, "H–Cl, forming": 2.11, "N–Si, forming": 2.13}, "barrier_eV": {"r²SCAN+rVV10": 1.76, "rev-vdW-DF2": 1.65, "optB88-vdW": 1.69, "HSE06-D3(BJ)": 1.78, "ωB97M-V": 1.75, "spread": "0.13 eV (7%)"}, "top_eV": {"r²SCAN+rVV10": 1.34, "rev-vdW-DF2": 1.29, "optB88-vdW": 1.18, "HSE06-D3(BJ)": 1.31, "ωB97M-V": 1.29, "spread": "0.16 eV (12%)"}, "reaction_energy_with_the_by_product_in_the_gas_eV": {"r²SCAN+rVV10": 0.39, "rev-vdW-DF2": 0.38, "optB88-vdW": 0.29, "HSE06-D3(BJ)": 0.3, "ωB97M-V": 0.28, "spread": "0.11 eV (28%)"}, "the_same_with_the_product_settled_to_a_lower_form_which_the_rates_do_not_use_eV": {"r²SCAN+rVV10": 0.27, "rev-vdW-DF2": 0.3, "optB88-vdW": 0.18, "HSE06-D3(BJ)": 0.21, "ωB97M-V": 0.15, "spread": "0.15 eV (56%)"}, "desorption_barrier_of_the_by_product_eV": {"r²SCAN+rVV10": 0.31, "rev-vdW-DF2": 0.28, "optB88-vdW": 0.34, "HSE06-D3(BJ)": 0.32, "ωB97M-V": 0.3, "spread": "0.06 eV (19%)"}, "vibrations": "calculated", "log10_prefactor_per_second_at_250_C": 10.6}, "log10_rate_of_the_fastest_reaction_per_site_per_second": {"r²SCAN+rVV10": [-17.9, -14.6, -12.3], "rev-vdW-DF2": [-17.2, -14.1, -11.9], "optB88-vdW": [-15.9, -13.0, -11.0], "HSE06-D3(BJ)": [-17.5, -14.3, -12.1], "ωB97M-V": [-17.2, -14.1, -11.9], "spread": [2.0, 1.6, 1.3]}, "other_reactions": [{"equation": "aniline → NHPh* + H*, by N–H scission, opening one of the face's Si–N bonds", "doubts": ["Some of these results are doubtful; see the notes after them."], "r²SCAN+rVV10": {"top_eV": 2.35, "reaction_energy_eV": 0.95}, "notes_on_the_results": {"doubts": ["A stretch of its way has no located saddle, and a higher one may lie there."]}}]}}, "inhibitor_layers": {"Ru(0001)": {"form": "a layer of C₆H₆N from aniline, held by N–Ru and C–Ru bonds (aniline → C₆H₆N* + ½ H₂)", "molecules_in_the_cell": 3, "molecules_per_nm2": 1.9, "height_Å": 2.6, "bonds_to_the_face": {"N–Ru": {"for_each_molecule": 1.0, "mean_Å": 2.14}, "C–Ru": {"for_each_molecule": 4.7, "mean_Å": 2.28}}, "share_of_the_face_hidden_from_above": 0.74, "widest_opening_from_above_Å": 3.6, "widest_opening_with_one_missing_Å": 6.8, "energy_of_adding_the_first_eV": {"r²SCAN+rVV10": -2.85, "rev-vdW-DF2": -2.47, "optB88-vdW": -2.26, "spread": "0.59 eV (21%)"}, "loss_by_H₂": {"equation": "C₆H₆N* + H₂ → aniline + H*", "doubts": ["Some of these results are doubtful; see the notes after them."], "top_eV": {"rev-vdW-DF2": -0.07, "optB88-vdW": 0.04}, "note": "In r²SCAN+rVV10 its top is crossed far faster than this, and the rate is set by the escape of what leaves.", "reaction_energy_with_the_by_product_adsorbed_eV": {"rev-vdW-DF2": -0.86, "optB88-vdW": -0.77}, "reaction_energy_with_the_by_product_in_the_gas_eV": {"r²SCAN+rVV10": 1.84, "rev-vdW-DF2": 1.58, "optB88-vdW": 1.45, "spread": "0.39 eV (21%)"}, "vibrations": "calculated", "log10_rate_per_molecule_per_second": {"r²SCAN+rVV10": [-14.5, -9.3, -6.3], "rev-vdW-DF2": [-10.7, -6.8, -4.2], "optB88-vdW": [-9.2, -5.6, -3.2], "spread": [5.3, 3.7, 3.1]}, "notes_on_the_results": {"doubts": ["The layer is crowded, in that its weakest molecule gains 0.5 eV less than a lone one in r²SCAN+rVV10. Any one molecule's loss can relieve that, so a fast loss may only thin the layer."]}}}, "chlorinated Si₃N₄": {"no_layer": "No layer was built, since by r²SCAN+rVV10 the whole molecule leaves within a second even at 100 °C, and no reaction that was found would leave a lasting product within an hour at 1 kPa and up to 400 °C."}}, "precursor_on_a_full_layer": {"Ru(0001)": {"cell": "1.57 nm², with 139 atoms in the slab and its layer, 2×2 k-points and a cutoff of 510 eV", "not_searched": ["No further reaction was searched, since in the learned potential the precursor reacts freely with the face itself."], "whole_molecule": {"held_by": "no bond or hydrogen bond, going by distances", "shortest_distances_Å": {"its H to the face's Ru": 2.76}, "height_of_its_Ru_above_the_undisturbed_layer's_highest_heavy_atom_Å": 3.2, "bader_charge_of_the_bound_molecule_e": -0.05, "binding_energy_eV": {"r²SCAN+rVV10": -1.04, "rev-vdW-DF2": -0.87, "optB88-vdW": -1.16, "spread": "0.29 eV (28%)"}, "vibrations": "estimated", "desorption": {"log10_prefactor_per_second_at_250_C": 18.2, "log10_rate_constant_per_second": {"r²SCAN+rVV10": [7.2, 9.3, 10.8], "rev-vdW-DF2": [9.2, 11.0, 12.1], "optB88-vdW": [5.8, 8.2, 9.8], "spread": [3.4, 2.8, 2.3]}}}, "fastest_reaction_by_r²SCAN+rVV10_at_250_C": {"equation": "Ru(EtCp)₂ → C₁₄H₁₇Ru* + H*, by C–H scission", "doubts": ["Some of these results are doubtful; see the notes after them."], "sort": "scission of one of its C–H bonds", "lengths_at_its_top_Å": {"C–H, parting": 1.45}, "barrier_eV": {"r²SCAN+rVV10": 0.27, "rev-vdW-DF2": 0.42, "optB88-vdW": 0.59, "spread": "0.32 eV (119%)"}, "top_eV": {"r²SCAN+rVV10": -0.77, "rev-vdW-DF2": -0.44, "optB88-vdW": -0.57, "spread": "0.33 eV (43%)"}, "reaction_energy_eV": {"r²SCAN+rVV10": -1.58, "rev-vdW-DF2": -1.19, "optB88-vdW": -1.29, "spread": "0.39 eV (25%)"}, "vibrations": "estimated", "log10_prefactor_per_second_at_250_C": 12.8, "notes_on_the_results": {"doubts": ["By r²SCAN+rVV10 at 250 °C its H could return within a second, so its rate holds only if that H is carried off."]}}, "log10_rate_of_the_fastest_reaction_per_site_per_second": {"r²SCAN+rVV10": [4.2, 4.1, 4.1], "rev-vdW-DF2": [4.1, 3.7, 3.0], "optB88-vdW": [4.2, 4.1, 3.8], "spread": [0.1, 0.4, 1.1]}}}, "precursor_on_a_layer_with_one_molecule_missing": {"Ru(0001)": {"cell": "1.57 nm², with 126 atoms in the slab and its layer, 2×2 k-points and a cutoff of 510 eV", "not_searched": ["No further reaction was searched, since in the learned potential the precursor reacts freely with the face itself."], "whole_molecule": {"held_by": "bonding of its Ru to the face's Ru and bonding of its C to the face's Ru", "shortest_distances_Å": {"its C to the face's Ru": 2.17, "its Ru to the face's Ru": 2.52}, "height_of_its_Ru_above_the_undisturbed_layer's_highest_heavy_atom_Å": 0.0, "bader_charge_of_the_bound_molecule_e": -0.59, "binding_energy_eV": {"r²SCAN+rVV10": -1.99, "rev-vdW-DF2": -1.62, "optB88-vdW": -1.64, "spread": "0.37 eV (19%)"}, "vibrations": "estimated", "desorption": {"log10_prefactor_per_second_at_250_C": 19.0, "log10_rate_constant_per_second": {"r²SCAN+rVV10": [-4.4, 0.1, 3.1], "rev-vdW-DF2": [0.0, 3.7, 6.1], "optB88-vdW": [-0.2, 3.5, 6.0], "spread": [4.4, 3.6, 3.0]}}}, "fastest_reaction_by_r²SCAN+rVV10_at_250_C": {"equation": "Ru(EtCp)₂ → C₁₄H₁₇Ru* + H*, by C–H scission", "sort": "scission of one of its C–H bonds", "lengths_at_its_top_Å": {"C–H, parting": 1.45}, "barrier_eV": {"r²SCAN+rVV10": 0.37, "rev-vdW-DF2": 0.4, "optB88-vdW": 0.53, "spread": "0.16 eV (43%)"}, "top_eV": {"r²SCAN+rVV10": -1.63, "rev-vdW-DF2": -1.22, "optB88-vdW": -1.11, "spread": "0.52 eV (32%)"}, "reaction_energy_eV": {"r²SCAN+rVV10": -2.4, "rev-vdW-DF2": -1.94, "optB88-vdW": -1.83, "spread": "0.57 eV (24%)"}, "vibrations": "estimated", "log10_prefactor_per_second_at_250_C": 12.6}, "log10_rate_of_the_fastest_reaction_per_site_per_second": {"r²SCAN+rVV10": [4.2, 4.1, 4.1], "rev-vdW-DF2": [4.2, 4.1, 4.1], "optB88-vdW": [4.2, 4.1, 4.1], "spread": [0.0, 0.0, 0.0]}}}, "comparison": {"about": "These are calculated steps on ideal slabs, and no forecast of whether or where a film grows, even where the methods agree. A rule that we built on such steps called 22 of 50 published cases of selective deposition rightly (44%), where always saying “no selectivity” gets 25. What follows comes from the same states as the rates above. The precursor's uptake is how often an empty site gains it for at least a second. Where the bound molecule stays that long, every collision is assumed to count, less any that a calculated saddle before that state turns back. Otherwise it's the collisions times the chance of its likeliest reaction that leaves its central atom there. It has a range where a product can fall back or carry that atom off, or where the whole molecule, if it ignored its neighbours, would fill most sites but leaves within a second, as the further step that uses that state up takes a second or no time. Where r²SCAN+rVV10 has a by-product leave within that second, its calculated exit is the further step, and gives no range. By our own criterion the inhibitor stays where a lone molecule takes the layer's form within 100 s at 100 Pa, and then can't return to the gas within a second. A form that loses an H to a metal, or an acidic one to a bare metallic nitride's N or a metal's adsorbed O (whose hop to the metal is assumed), stays instead unless it's over 0.2 eV uphill in free energy, with that H adsorbed or gone as H₂ at 0.1 Pa, and always where we lack the H's energy. The layer is then taken to be complete, unless heat removes one of its molecules, or takes one over the top of a scission on a metal (other than a β hydrogen's), within a second, which may only thin it, and the precursor then has no rate. Nor has it where a form that wouldn't last crosses such a top, or loses one of two fragments other than H, sooner than it returns to the gas. Otherwise, where no form stays the surface is taken to be clean, though a few molecules may still break there, and where only another form does, whose layer wasn't calculated, the precursor has no rate. A layer is full by our own cut-off on what a further molecule gains, and a missing molecule's site is as it was before the inhibitor came. Further bonds, cross-links and reactions of a molecule's leftover ligands are left out, and only a few sorts of loss were searched. A form that has given off a by-product is assumed not to return, though on a hydroxylated oxide it might, by taking a neighbouring OH's proton.", "the_inhibitor's_fate": {"Ru(0001)": {"note": "These leave out its decomposition, which has no calculated rate.", "r²SCAN+rVV10": ["stays unless it decomposes", "stays unless it decomposes", "stays unless it decomposes"], "rev-vdW-DF2": ["stays unless it decomposes", "stays unless it decomposes", "stays unless it decomposes"], "optB88-vdW": ["stays unless it decomposes", "stays unless it decomposes", "stays unless it decomposes"]}, "chlorinated Si₃N₄": {"r²SCAN+rVV10": ["reacts too slowly to stay", "reacts too slowly to stay", "reacts too slowly to stay"], "rev-vdW-DF2": ["reacts too slowly to stay", "reacts too slowly to stay", "reacts too slowly to stay"], "optB88-vdW": ["reacts too slowly to stay", "reacts too slowly to stay", "reacts too slowly to stay"], "HSE06-D3(BJ)": ["reacts too slowly to stay", "reacts too slowly to stay", "reacts too slowly to stay"], "ωB97M-V": ["reacts too slowly to stay", "reacts too slowly to stay", "reacts too slowly to stay"]}}, "at_250_C": {"the inhibitor": "By r²SCAN+rVV10, on Ru(0001) the inhibitor stays unless it decomposes, and on chlorinated Si₃N₄ it reacts too slowly to stay. On Ru(0001) one more molecule would still lower the free energy, by about 0.2 eV, so a real layer may be denser, and may block better. On Ru(0001) no rate is given for the layer's loss by heat. The film's own surface is like Ru(0001), so in this model further doses of the inhibitor would fare on the film as they do there.", "without the inhibitor": "By r²SCAN+rVV10, on Ru(0001) the precursor binds by 3.2 eV and stays, and is assumed to be taken up at every collision, which is an upper limit, as any barrier on its way in is left out. On Ru(0001) its bound state already has a bond far longer than in the gas, and so is partly reacted. On chlorinated Si₃N₄ the precursor's uptake isn't known here. On chlorinated Si₃N₄ a reaction whose path wasn't found could be faster."}}}